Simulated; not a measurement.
{"title": "Selective deposition: binding and first reactions of Ru(tmm)(CO)₃ [tricarbonyl(trimethylenemethane)ruthenium] on dried amorphous SiO₂, with strained, exposed Si and 1.4 free OH per nm²", "notation": "A star marks what is bound to the surface. ·H marks a molecule or ligand that has taken up a hydrogen. tmm is trimethylenemethane and CO is carbonyl.", "series": [{"series": "Selective deposition: Ru(tmm)(CO)₃ [tricarbonyl(trimethylenemethane)ruthenium] on each surface", "what_changes": "the surface"}, {"series": "Selective deposition: each precursor on dried amorphous SiO₂, with strained, exposed Si and 1.4 free OH per nm²", "what_changes": "the precursor"}], "method": {"slab": "The slab was cut from a glass that the learned potential PET-MAD-S 1.6 quenched from the melt, and that r²SCAN+rVV10 relaxed to zero stress. Its lower part is held, and the cut bonds there are capped with H or OH. That potential chose which silanols to condense, and annealed the top, and r²SCAN+rVV10 then chose among several forms. For this record DFT relaxed all but the 34 held atoms of the slab's 95 (Si₂₉H₈O₅₈), in a periodic cell of 12.05 by 12.04 Å at 91° (1.45 nm²) that is 30 Å high.", "dft": "Plane-wave PAW DFT, with a cutoff of 540 eV (around which the plane waves fade out), the Γ point alone, Gaussian smearing of 0.01 eV and a dipole correction. Each gas is one molecule in a box, at the same cutoff. Structures were converged on r²SCAN+rVV10's own forces, to 0.03 eV/Å unless a doubt says otherwise, by our optimiser, in which a learned potential only chooses the next point. Each energy is then a single point with a search for lower electronic states, magnetic ones included. The values in HSE06-D3(BJ), optB88-vdW, rev-vdW-DF2 and ωB97M-V are such single points on r²SCAN+rVV10's structures, and not those methods' own minima or saddles.", "search_for_poses": "Poses of the whole molecule were proposed by the learned potential PET-MAD-S 1.6.0 and another learned potential, from 240 starts and by brief heating. DFT relaxed 7 of the lowest. The bound state is the lowest that stayed whole, of those and of the reactions' own starts, and a lower one may exist.", "search_for_reactions": "The sorts of reaction were chosen by rule, from the molecule's groups and the face's sites. Each was searched with the potential PET-MAD (PET-MAD-S 1.6, learned from r²SCAN without spin), with D3(BJ) added, from many docked starts at a few sites of each kind and from the lowest poses, by climbing from half-made bonds and by driving them. A second search with a learned potential proposed further paths. DFT followed the likeliest paths of the likeliest sorts, going by their tops and by how firmly their products are held. A product is its own path's, and a lower one may lie at another site. A saddle has a negative curvature in DFT, and was followed down on both sides. No barrier was searched for between the gas, the bound state and a path's own start. A lower path, or another reaction altogether, may exist.", "warnings": "The optimiser's points go through the program's interface for dynamics, which can warn of a trajectory's energy whenever the search jumps to an unrelated structure. A real change of electronic state at a given structure shows against its single point, and is then listed as a doubt.", "states": "All of these are r²SCAN+rVV10's, unless a key names another method. An atom's number is its place in the cell, and a bonded neighbour is any atom within about 1.3 times the sum of the covalent radii, which at a saddle can be a mere contact. Energies count from the surface before the step, with any arriving gas far away. An imaginary wavenumber is from DFT's curvature along a direction that the optimiser's model gave, so its size is a lower limit. A slab's gap and edges are those of the whole thin slab at its k-points, surface states and underside included, so they aren't the material's own. Where a molecule has no bound empty level, its LUMO is a state of its box. The dipole is the whole cell's, and is positive where its positive end is on top. Lists of vibrations hold the other atoms still, and so can give a smaller imaginary one. Positions are those of the molecule and the atoms that hold it, with the vacuum along +z."}, "known_errors": ["This method's transition states missed our check against measurements: r²SCAN+rVV10 put 18 of 19, mostly of small molecules on silicon and metals, lower against the gas than experiments do, and was off by 0.38 eV on average (76% of their mean size, or 3.7 decades in a rate at 250 °C), and rev-vdW-DF2 by 0.30 eV (59%). A second check judged r²SCAN+rVV10's mean errors by pass marks that we fixed beforehand. Its measurements are mostly of small molecules, and its desorptions mostly of weakly bound ones, near 200 K. The 55 free-energy barriers to desorption from metals were 22% off, mostly too high, which passes, but is no better than guessing one value for all (rev-vdW-DF2 was 30% off, mostly too low, and misses). Without Au and Ag r²SCAN+rVV10's error is 32%, which would miss. The 31 on bare oxides and graphite were 18% off, which passes (rev-vdW-DF2 was 29% off, and misses). The 20 prefactors of desorption were 1.5 decades off, mostly too high, which only just passes, but is no better than guessing one value for all. The 16 free-energy barriers to a first reaction on metals were 26% off, mostly too low, which misses (rev-vdW-DF2 was 26% off, mostly too low, and misses). The 14 free-energy barriers to a layer's decomposition on metals were 51% off, mostly too high, which misses, and is no better than guessing one value for all (rev-vdW-DF2 was 50% off, and misses). The worst was four times too high, in a perfect layer that left its fragments no free site, and 3 more layers gave no value. The 10 chances that a precursor reacts at a collision were 4.2 decades off, too high in 8, which misses, and is no better than guessing one value for all (rev-vdW-DF2 was 4.0 decades off, too high in 8, and misses). About half of those references are our estimates from the dose that saturates a face, whereas the calculation is for its best site. The 12 chances that H₂ or CH₄ reacts at a collision with a metal were 1.6 decades off, too high in 12, which passes (rev-vdW-DF2 was 1.0 decades off, too high in 10, and passes). The 43 full layers' densities were 27% off, which misses. On metals the outcome was right for 42 of 43 molecules that react on heating, and 18 of 27 that leave whole, which misses. Another 5 of its slowest cases hadn't ended. No rate was checked for a precursor of Mo, Ru or Hf, on a native oxide, or for any precursor on a layer.", "In r²SCAN+rVV10, 39 bound states moved by 0.02 eV on average (1% of the binding), and by 0.2 eV at most. The tops of 34 fastest reactions moved by 0.11 eV (11% of the barrier): four were lower by 0.1 to 0.5 eV, and three were higher, the worst by 0.8 and 1.2 eV. Once a slower reaction's top fell by 0.5 eV, which made it the fastest. Both searches share their potentials and their rules for sites, so they can miss the same path.", "Outside the rates, energies are electronic ones, extrapolated to no smearing, with no zero-point, thermal or entropy terms and no spin–orbit coupling. They hold for this slab and coverage, and the slab's size wasn't varied for this case.", "The face is one ideal slab, without steps, defects or impurities other than any that its description names, and it carries one such molecule in each cell.", "These are calculated steps on ideal slabs, and no forecast of whether or where a film grows, even where the methods agree. A rule that we built on such steps called 22 of 50 published cases of selective deposition rightly (44%), where always saying “no selectivity” gets 25.", "The dried SiO₂ slab isn't in its lowest form. The values here count from the slab as it was prepared, unless they say otherwise."], "doubts": ["This is one patch of 1.5 nm² of one glass, whose sites differ from each other and from other patches'. It has strained small rings, and hollows about 5 Å deep. Its two silanols are a vicinal pair, with no hydrogen bond. One top Si is strongly flattened, and may be unusually reactive."], "binding": {"value": {"quantity": "adsorption energy, which is negative where it binds. With its sign turned it's the barrier to desorption, if none lies in the way of adsorption", "eV": {"r²SCAN+rVV10": -0.71, "HSE06-D3(BJ)": -0.77, "optB88-vdW": -0.89, "rev-vdW-DF2": -0.55, "ωB97M-V": -0.75}, "agreement": "The slab's 5 methods with dispersion agree on the sign, and span 0.34 eV, or 48% of r²SCAN+rVV10's value."}, "relaxed_poses_above_the_lowest_in_r²SCAN+rVV10_eV": "0.00, 0.06, 0.08, 0.08, 0.11, 0.14, 0.17. These are the relaxations' own energies, before any search for a lower magnetic state.", "held_by": "no bond or hydrogen bond, going by distances", "shortest_distances_Å": {"its O to the face's H": 2.33}, "states": {"the surface alone": {"bonded_neighbours_Å": {"O94": "H95 0.96, Si79 1.62", "H95": "O94 0.96"}, "bader_charges_e": {"O94": -1.43, "H95": 0.61}, "gap_eV": {"r²SCAN+rVV10": 5.8, "HSE06-D3(BJ)": 6.91}, "band_edges_from_the_vacuum_eV": {"r²SCAN+rVV10": {"highest_filled": -8.0, "lowest_empty": -2.2}, "HSE06-D3(BJ)": {"highest_filled": -8.93, "lowest_empty": -2.02}}, "dipole_e_Å": -0.41}, "the free molecule": {"bonded_neighbours_Å": {"Ru96": "C109 1.91, C107 1.91, C111 1.91, C98 2.08, C97 2.24, C100 2.24, C99 2.24", "H105": "C100 1.08", "O112": "C111 1.14"}, "bader_charges_e": {"Ru96": 0.9, "H105": 0.03, "O112": -1.19}, "homo_lumo_gap_eV": {"r²SCAN+rVV10": 5.03, "HSE06-D3(BJ)": 5.85}}, "the bound molecule": {"bonded_neighbours_Å": {"O94": "H95 0.96, Si79 1.62", "H95": "O94 0.96", "Ru96": "C111 1.90, C107 1.91, C109 1.92, C98 2.08, C99 2.24, C100 2.25, C97 2.25", "H105": "C100 1.08", "O112": "C111 1.15"}, "bader_charges_e": {"O94": -1.44, "H95": 0.61, "Ru96": 0.9, "H105": 0.06, "O112": -1.22, "sum over the atoms from the gas": -0.01}, "gap_eV": {"r²SCAN+rVV10": 4.37, "HSE06-D3(BJ)": 4.96}, "dipole_e_Å": -0.28}}, "vibrations": {"method": "r²SCAN+rVV10, harmonic, with imaginary wavenumbers written as negative", "moving_atoms": "C7H6O3Ru", "zero_point_energy_less_the_reactants_eV": 0.03, "wavenumbers_per_cm": [3241, 3229, 3221, 3131, 3126, 3124, 2100, 2038, 1997, 1507, 1492, 1489, 1376, 1367, 1057, 1052, 994, 978, 934, 912, 905, 835, 830, 796, 775, 574, 564, 550, 501, 483, 477, 474, 463, 444, 438, 432, 389, 353, 345, 146, 130, 114, 112, 100, 89, 72, 63, 51, 42, 31, 17]}, "positions_Å": "Si79 -0.70 6.42 14.98; O94 -0.07 5.35 16.02; H95 -0.48 4.48 16.04; Ru96 3.37 3.52 16.19; C97 5.00 4.55 17.36; C98 3.69 5.10 17.51; C99 2.75 4.28 18.20; C100 3.18 5.75 16.34; H101 5.72 5.08 16.75; H102 5.40 3.93 18.16; H103 1.71 4.60 18.24; H104 3.10 3.68 19.03; H105 2.15 6.08 16.35; H106 3.87 6.29 15.70; C107 3.86 1.77 16.80; O108 4.15 0.76 17.24; C109 4.14 3.56 14.44; O110 4.55 3.66 13.38; C111 1.66 2.99 15.56; O112 0.63 2.61 15.19"}, "reactions": [{"sort": "addition of the face's O–H to its tmm ligand and its Ru", "equation": "O–H* + Ru(tmm)(CO)₃ → O–Ru(CO)₃(tmm·H)*", "reacting_bonds": {"where_the_path's_search_began": "at an OH bonded to one Si, with that group's own hydrogen", "bonds_to_form": ["H95–C97", "Ru96–O94"], "bonds_to_break": ["O94–H95"], "bonds_free_to_break_or_stay": ["Ru96–C97"]}, "outcome": "One saddle was found on the path. Another proposed path has a saddle 0.62 eV lower in r²SCAN+rVV10, but was passed over, as its product was poorer or its other stages higher or not found. DFT relaxed another start to a lower form of the product than the path's end, and that gives the reaction energy. No way to it was joined.", "doubts": ["Some of these results are doubtful; see the notes after them."], "values": [{"quantity": "barrier, from the bound molecule to the highest saddle", "eV": {"r²SCAN+rVV10": 0.92, "HSE06-D3(BJ)": 0.97, "optB88-vdW": 0.84, "rev-vdW-DF2": 0.83, "ωB97M-V": 1.13}, "agreement": "The slab's 5 methods with dispersion span 0.30 eV, or 33% of r²SCAN+rVV10's value."}, {"quantity": "energy of the highest saddle, from the reactants apart", "eV": {"r²SCAN+rVV10": 0.21, "HSE06-D3(BJ)": 0.2, "optB88-vdW": -0.05, "rev-vdW-DF2": 0.28, "ωB97M-V": 0.39}, "agreement": "The slab's 5 methods with dispersion disagree on the sign, and span 0.44 eV, or 210% of r²SCAN+rVV10's value."}, {"quantity": "reaction energy with all the products on the surface, from the reactants apart", "eV": {"r²SCAN+rVV10": -1.03, "HSE06-D3(BJ)": -1.05, "optB88-vdW": -1.23, "rev-vdW-DF2": -0.9, "ωB97M-V": -1.12}, "agreement": "The slab's 5 methods with dispersion agree on the sign, and span 0.33 eV, or 32% of r²SCAN+rVV10's value."}], "notes": ["Where two minima follow each other on the path, the saddle between them wasn't located. They can differ in conformation or in bonding."], "states": [{"state": "the path's start", "is": "a minimum", "energy_eV": -0.61, "lengths_Å": {"H95–C97": 2.3, "Ru96–O94": 3.62, "O94–H95": 0.96, "Ru96–C97": 2.25}, "bonded_neighbours_Å": {"O94": "H95 0.96, Si79 1.62", "H95": "O94 0.96", "Ru96": "C111 1.91, C109 1.92, C107 1.92, C98 2.08, C100 2.23, C97 2.25, C99 2.25", "C97": "H101 1.08, H102 1.09, C98 1.43, Ru96 2.25"}, "bader_charges_e": {"O94": -1.46, "H95": 0.61, "Ru96": 0.9, "C97": -0.2, "sum over the atoms from the gas": 0.03}, "gap_eV": {"r²SCAN+rVV10": 4.79, "HSE06-D3(BJ)": 5.42}, "dipole_e_Å": -0.46}, {"state": "the saddle", "is": "a saddle", "energy_eV": 0.21, "lengths_Å": {"H95–C97": 1.91, "Ru96–O94": 2.76, "O94–H95": 0.99, "Ru96–C97": 3.19}, "angles_deg": {"O94–H95–C97": 158, "Ru96–C97–H95": 61, "H95–O94–Ru96": 84, "C97–Ru96–O94": 57}, "imaginary_wavenumber_per_cm": 57, "bonded_neighbours_Å": {"O94": "H95 0.99, Si79 1.63", "H95": "O94 0.99", "Ru96": "C111 1.82, C109 1.93, C107 1.95, C100 2.19, C99 2.19, C98 2.32", "C97": "H101 1.08, H102 1.09, C98 1.38"}, "bader_charges_e": {"O94": -1.47, "H95": 0.6, "Ru96": 0.94, "C97": -0.16, "sum over the atoms from the gas": 0.05}, "gap_eV": {"r²SCAN+rVV10": 2.39, "HSE06-D3(BJ)": 3.06}, "dipole_e_Å": -0.41}, {"state": "intermediate 1", "is": "a minimum", "energy_eV": 0.03, "lengths_Å": {"H95–C97": 1.71, "Ru96–O94": 2.25, "O94–H95": 1.04, "Ru96–C97": 3.45}}, {"state": "the path's end", "is": "a minimum", "energy_eV": -0.85, "lengths_Å": {"H95–C97": 1.09, "Ru96–O94": 2.08, "O94–H95": 2.59, "Ru96–C97": 3.33}, "bonded_neighbours_Å": {"O94": "Si79 1.58, Ru96 2.08", "H95": "C97 1.09", "Ru96": "C111 1.86, C107 1.92, C109 1.93, C99 2.27, C98 2.30, C100 2.30, O94 2.08", "C97": "H95 1.09, H101 1.09, H102 1.10, C98 1.49"}, "bader_charges_e": {"O94": -1.49, "H95": 0.05, "Ru96": 1.11, "C97": 0.06, "sum over the atoms from the gas": 0.67}, "gap_eV": {"r²SCAN+rVV10": 3.63, "HSE06-D3(BJ)": 4.67}, "dipole_e_Å": -0.07}, {"state": "the products together on the surface", "bonded_neighbours_Å": {"O94": "Si79 1.57, Ru96 2.08", "H95": "C97 1.09", "Ru96": "C111 1.86, C109 1.92, C107 1.93, C99 2.24, C100 2.26, C98 2.29, O94 2.08", "C97": "H101 1.09, H95 1.09, H102 1.09, C98 1.50"}, "bader_charges_e": {"O94": -1.5, "H95": 0.02, "Ru96": 1.11, "C97": 0.04}, "gap_eV": {"r²SCAN+rVV10": 4.01, "HSE06-D3(BJ)": 5.1}, "dipole_e_Å": -0.03}], "vibrations_at_its_top": {"method": "r²SCAN+rVV10, harmonic, with imaginary wavenumbers written as negative", "moving_atoms": "C7H7O4Ru", "zero_point_energy_less_the_reactants_eV": -0.03, "wavenumbers_per_cm": [3223, 3206, 3182, 3171, 3116, 3098, 3090, 2113, 2050, 2011, 1557, 1487, 1461, 1402, 1313, 1067, 1012, 1000, 995, 972, 960, 909, 838, 815, 772, 734, 707, 676, 587, 586, 560, 549, 517, 501, 472, 466, 454, 438, 424, 411, 390, 373, 335, 225, 174, 135, 113, 104, 95, 84, 71, 59, 49, 31, 28, 19, -52]}, "positions_Å": {"the saddle": "Si79 -0.60 6.32 14.92; O94 0.26 5.22 15.76; H95 0.08 4.25 15.61; Ru96 2.71 4.34 16.65; C97 0.42 2.37 15.62; C98 1.60 2.33 16.31; C99 1.73 2.69 17.72; C100 2.91 2.39 15.67; H101 0.39 2.19 14.55; H102 -0.53 2.39 16.15; H103 2.46 2.12 18.29; H104 0.82 2.91 18.27; H105 3.70 1.81 16.14; H106 2.95 2.37 14.59; C107 2.14 5.81 17.80; O108 1.86 6.64 18.53; C109 3.72 5.38 15.37; O110 4.50 5.91 14.72; C111 4.24 3.96 17.57; O112 5.20 3.70 18.13", "the products together on the surface": "Si79 -0.60 6.26 14.94; O94 0.09 5.05 15.68; H95 2.84 0.89 16.77; Ru96 1.63 4.25 16.81; C97 1.81 0.91 17.11; C98 1.04 2.06 16.51; C99 1.47 2.62 15.29; C100 0.03 2.72 17.25; H101 1.78 0.91 18.20; H102 1.33 -0.01 16.77; H103 0.75 3.15 14.67; H104 2.34 2.20 14.80; H105 -0.76 3.25 16.73; H106 -0.19 2.36 18.25; C107 1.13 5.56 18.13; O108 0.78 6.35 18.88; C109 3.02 5.23 15.90; O110 3.92 5.73 15.42; C111 2.95 3.53 17.91; O112 3.78 3.12 18.60"}, "notes_on_the_results": {"doubts": ["O94–H95 parted between intermediate 1 and the path's end, where no saddle was located, so the saddles given are those of other parts of the step.", "At the saddle none of the step's own bonds is clearly forming or breaking: each is either well beyond a bond's length or little changed by the unstable mode, in which C100 moves most. So it's either a very loose saddle or that of another motion on the way, such as a group's turning. Values that rest on it are this path's, and a better path may lie lower."]}}, {"sort": "loss of its CO to the gas", "equation": "Ru(tmm)(CO)₃ → Ru(tmm)(CO)₂* + CO", "reacting_bonds": {"where_the_path's_search_began": "at an O atom bonded to two Si", "bonds_to_form": ["Ru96–O80"], "bonds_to_break": ["Ru96–C109"]}, "outcome": "One saddle was found on the path. Another proposed path has a saddle 0.17 eV lower in r²SCAN+rVV10, but was passed over, as its product was poorer or its other stages higher or not found.", "values": [{"quantity": "barrier, from the bound molecule to the highest saddle", "eV": {"r²SCAN+rVV10": 1.85, "HSE06-D3(BJ)": 1.92, "optB88-vdW": 1.87, "rev-vdW-DF2": 1.85, "ωB97M-V": 1.73}, "agreement": "The slab's 5 methods with dispersion span 0.19 eV, or 10% of r²SCAN+rVV10's value."}, {"quantity": "energy of the highest saddle, from the reactants apart", "eV": {"r²SCAN+rVV10": 1.14, "HSE06-D3(BJ)": 1.15, "optB88-vdW": 0.98, "rev-vdW-DF2": 1.29, "ωB97M-V": 0.99}, "agreement": "The slab's 5 methods with dispersion agree on the sign, and span 0.31 eV, or 27% of r²SCAN+rVV10's value."}, {"quantity": "reaction energy with all the products on the surface, from the reactants apart", "eV": {"r²SCAN+rVV10": 0.76, "HSE06-D3(BJ)": 0.67, "optB88-vdW": 0.57, "rev-vdW-DF2": 0.88, "ωB97M-V": 0.48}, "agreement": "The slab's 5 methods with dispersion agree on the sign, and span 0.40 eV, or 53% of r²SCAN+rVV10's value."}, {"quantity": "reaction energy with the by-product in the gas, from the reactants apart", "eV": {"r²SCAN+rVV10": 0.91, "HSE06-D3(BJ)": 0.85, "optB88-vdW": 0.78, "rev-vdW-DF2": 1.01, "ωB97M-V": 0.64}, "agreement": "The slab's 5 methods with dispersion agree on the sign, and span 0.37 eV, or 41% of r²SCAN+rVV10's value."}, {"quantity": "desorption energy of the by-product, which includes the surface's relaxation afterwards, with no barrier searched for", "eV": {"r²SCAN+rVV10": 0.16, "HSE06-D3(BJ)": 0.18, "optB88-vdW": 0.21, "rev-vdW-DF2": 0.14, "ωB97M-V": 0.16}, "agreement": "The slab's 5 methods with dispersion agree on the sign, and span 0.07 eV, or 44% of r²SCAN+rVV10's value."}], "states": [{"state": "the saddle", "is": "a saddle", "energy_eV": 1.14, "lengths_Å": {"Ru96–O80": 2.68, "Ru96–C109": 2.83}, "angles_deg": {"C109–Ru96–O80": 65}, "imaginary_wavenumber_per_cm": 84, "bonded_neighbours_Å": {"O80": "Si79 1.68, Si75 1.69", "Ru96": "C107 1.87, C111 1.89, C98 2.07, C99 2.13, C97 2.26, C100 2.30", "C109": "O110 1.13"}, "bader_charges_e": {"O80": -1.65, "Ru96": 0.87, "C109": 1.14}, "gap_eV": {"r²SCAN+rVV10": 3.09, "HSE06-D3(BJ)": 3.96}, "dipole_e_Å": -0.2}, {"state": "the path's end", "is": "a minimum", "energy_eV": 0.76, "lengths_Å": {"Ru96–O80": 2.28, "Ru96–C109": 5.14}, "bonded_neighbours_Å": {"O80": "Si79 1.69, Si75 1.70, Ru96 2.28", "Ru96": "C107 1.87, C111 1.88, C98 2.07, C99 2.15, C100 2.25, C97 2.25, O80 2.28", "C109": "O110 1.13"}, "bader_charges_e": {"O80": -1.63, "Ru96": 0.89, "C109": 1.21}, "gap_eV": {"r²SCAN+rVV10": 3.65, "HSE06-D3(BJ)": 4.56}, "dipole_e_Å": -0.33}, {"state": "the surface after the step", "is": "a minimum", "lengths_Å": {"Ru96–O80": 2.28}, "bonded_neighbours_Å": {"O80": "Si79 1.69, Si75 1.70, Ru96 2.28", "Ru96": "C107 1.87, C111 1.88, C98 2.07, C99 2.15, C100 2.25, C97 2.25, O80 2.28"}, "bader_charges_e": {"O80": -1.63, "Ru96": 0.89}, "gap_eV": {"r²SCAN+rVV10": 3.66, "HSE06-D3(BJ)": 4.55}, "band_edges_from_the_vacuum_eV": {"r²SCAN+rVV10": {"highest_filled": -6.08, "lowest_empty": -2.42}, "HSE06-D3(BJ)": {"highest_filled": -6.67, "lowest_empty": -2.12}}, "dipole_e_Å": -0.33}]}], "rates": {"about": "Rates are by transition-state theory, from each named method's energies on r²SCAN+rVV10's structures, with a value for each temperature. The spread is the range of the methods' logarithms. rev-vdW-DF2 and optB88-vdW are close kin, so their agreement shows little. Gases are ideal, with their translation, rigid rotation, symmetry number and spin. Calculated vibrations are r²SCAN+rVV10's harmonic ones, of the whole molecule and of the surface's light atoms that it engages. A small imaginary one counts as real, and any under 50 cm⁻¹ is raised to that. Estimated vibrations come from a rule of ours, which turns a gas's rigid motions into soft vibrations and is fitted to calculated ones, so their prefactors are only typical ones. On 919 calculated states, most of them outside that fit, it misses the free energy's thermal part by 12% on average (about 13-fold in a rate at 280 °C), and by far more with bulky ligands, so it's shifted to match a like calculated state where there is one. Every site is taken to cover 0.2 nm², to match the calculated one, to ignore its neighbours and to trap each molecule that strikes it while it's empty. Desorption follows from that by detailed balance. “At once” marks a constant over kT/h, about 10¹³ s⁻¹, where this theory fails and no spread is given. A reaction's rate is how fast an unreacted site is converted for good, if that were its only reaction. A product can fall back until its by-product leaves, or until a further step uses it up, which is assumed to take a second. Only the time that a site spends unreacted is counted, so a rate can exceed that step's. The rate includes the wait for a molecule, so it can't exceed the collisions, and methods that all reach that limit may still differ on the barrier. Tunnelling, other conformers and a weakly bound molecule's free gliding are left out, so the spread isn't the whole error. These are single steps on an ideal face, and not rates of growth.", "celsius": [150, 250, 350, 450], "gas_pressure_Pa": 10, "log10_collisions_with_a_site_per_second": [4.2, 4.2, 4.1, 4.1], "the_whole_molecule": {"vibrations": "calculated", "entropy_of_adsorption_J_per_mol_K_at_250_C_and_1_bar": -185, "desorption": {"log10_prefactor_per_second_at_250_C": 17.6, "arrhenius_activation_energy_eV_at_250_C": {"r²SCAN+rVV10": 0.59, "optB88-vdW": 0.77, "HSE06-D3(BJ)": 0.66, "ωB97M-V": 0.63}, "log10_rate_constant_per_second": {"r²SCAN+rVV10": [10.5, 11.9, 12.8, "at once"], "rev-vdW-DF2": [12.4, "at once", "at once", "at once"], "optB88-vdW": [8.4, 10.2, 11.4, 12.2], "HSE06-D3(BJ)": [9.8, 11.3, 12.3, 13.0], "ωB97M-V": [10.1, 11.5, 12.5, 13.2], "spread": [4.0, null, null, null]}}, "log10_share_of_sites_taken_if_it_did_not_react": {"r²SCAN+rVV10": [-6.3, -7.7, -8.7, -9.3], "rev-vdW-DF2": [-8.2, -9.2, -9.9, -10.4], "optB88-vdW": [-4.2, -6.0, -7.2, -8.1], "HSE06-D3(BJ)": [-5.6, -7.1, -8.2, -8.9], "ωB97M-V": [-5.9, -7.4, -8.4, -9.1], "spread": [4.0, 3.2, 2.7, 2.3]}}, "reactions": [{"equation": "O–H* + Ru(tmm)(CO)₃ → O–Ru(CO)₃(tmm·H)*", "note": "By r²SCAN+rVV10 at 250 °C its product mostly falls back, so its rate rests on the assumed further step, and would be higher if that is quicker.", "vibrations": "calculated", "over_its_transition_state_from_the_bound_molecule": {"log10_prefactor_per_second_at_250_C": 12.7, "arrhenius_activation_energy_eV_at_250_C": {"r²SCAN+rVV10": 0.87, "rev-vdW-DF2": 0.78, "optB88-vdW": 0.78, "HSE06-D3(BJ)": 0.91, "ωB97M-V": 1.08}, "log10_rate_constant_per_second": {"r²SCAN+rVV10": [2.3, 4.3, 5.6, 6.6], "rev-vdW-DF2": [3.4, 5.2, 6.4, 7.2], "optB88-vdW": [3.3, 5.1, 6.3, 7.2], "HSE06-D3(BJ)": [1.8, 3.9, 5.3, 6.3], "ωB97M-V": [-0.2, 2.3, 3.9, 5.1], "spread": [3.6, 2.9, 2.5, 2.1]}}, "log10_reverse_rate_constant_per_second": {"r²SCAN+rVV10": [-1.2, 1.4, 3.3, 4.6], "rev-vdW-DF2": [-0.5, 2.0, 3.7, 5.0], "optB88-vdW": [-0.5, 2.0, 3.8, 5.0], "HSE06-D3(BJ)": [-1.4, 1.3, 3.2, 4.5], "ωB97M-V": [-4.4, -1.1, 1.1, 2.8], "spread": [3.9, 3.1, 2.7, 2.2]}, "log10_rate_of_first_reaching_its_product_per_site_per_second": {"r²SCAN+rVV10": [-4.0, -3.5, -3.0, -2.7], "rev-vdW-DF2": [-4.8, -4.1, -3.6, -3.2], "optB88-vdW": [-0.9, -0.9, -0.9, -0.9], "HSE06-D3(BJ)": [-3.8, -3.3, -2.9, -2.6], "ωB97M-V": [-6.1, -5.1, -4.4, -3.9], "spread": [5.2, 4.2, 3.5, 3.0]}, "log10_rate_per_site_per_second_if_it_were_the_only_reaction": {"r²SCAN+rVV10": [-4.0, -4.9, -6.3, -7.3], "rev-vdW-DF2": [-4.9, -6.1, -7.3, -8.2], "optB88-vdW": [-1.0, -2.9, -4.7, -5.9], "HSE06-D3(BJ)": [-3.8, -4.6, -6.1, -7.1], "ωB97M-V": [-6.1, -5.1, -5.6, -6.7], "spread": [5.1, 3.2, 2.6, 2.3]}}, {"equation": "Ru(tmm)(CO)₃ → Ru(tmm)(CO)₂* + CO", "vibrations": "calculated and estimated", "over_its_transition_state_from_the_bound_molecule": {"log10_prefactor_per_second_at_250_C": 12.7, "log10_rate_constant_per_second": {"r²SCAN+rVV10": [-8.7, -4.7, -1.9, 0.1], "rev-vdW-DF2": [-8.7, -4.6, -1.8, 0.2], "optB88-vdW": [-9.0, -4.8, -2.0, 0.0], "HSE06-D3(BJ)": [-9.6, -5.4, -2.5, -0.4], "ωB97M-V": [-7.4, -3.5, -0.9, 0.9], "spread": [2.2, 1.9, 1.6, 1.3]}}, "log10_rate_per_site_per_second_if_it_were_the_only_reaction": {"r²SCAN+rVV10": [-15.1, -12.4, -10.5, -9.2], "rev-vdW-DF2": [-16.8, -13.8, -11.8, -10.2], "optB88-vdW": [-13.1, -10.8, -9.2, -8.1], "HSE06-D3(BJ)": [-15.2, -12.5, -10.6, -9.3], "ωB97M-V": [-13.2, -10.9, -9.3, -8.1], "spread": [3.7, 3.0, 2.6, 2.1]}}]}, "run_times": ["placing of the adsorbate's starts, by geometry alone: 4 s on 4 vCPUs (AMD EPYC).", "relaxations with a learned potential, and not DFT, 2 runs (112 atoms): 3 to 58 s each on one shared H100.", "anneals by molecular dynamics, and relaxations with a learned potential, and not DFT, 3 runs (110 to 112 atoms): 36 to 85 s each on one shared H100.", "search for poses with the learned potential PET-MAD-S 1.6.0 and D3 (112 atoms): 2,773 s on 16 vCPUs (Intel Xeon).", "r²SCAN+rVV10 relaxation, with the learned potential PET-MAD choosing the steps, 14 runs (95 to 112 atoms): 41 to 318 s each on 16 vCPUs (AMD EPYC, Intel Xeon).", "r²SCAN+rVV10 single point, with a search for lower electronic states, 15 runs (95 to 112 atoms): 41 to 230 s each on 16 vCPUs (AMD EPYC, Intel Xeon).", "r²SCAN+rVV10 relaxation of a molecule in the DFT code, with the learned potential PET-MAD choosing the steps, 2 runs (2 to 17 atoms): 18 to 42 s each on 8 vCPUs (AMD EPYC).", "r²SCAN+rVV10 single point of a molecule in the DFT code, with a search for lower electronic states, 2 runs (2 to 17 atoms): 19 to 45 s each on 8 vCPUs (AMD EPYC).", "search for the step's paths with the learned potential PET-MAD and D3(BJ), 2 runs (112 atoms): 6,496 to 7,315 s each on 16 vCPUs (AMD EPYC).", "first guesses at the step's saddles with the learned potential PET-MAD and D3(BJ), 2 runs (112 atoms): 348 to 447 s each on 16 vCPUs (Intel Xeon).", "searches for saddles and their ends with a learned potential, and not DFT, 6 runs (112 atoms): 14 to 274 s each on one shared H100.", "turning groups about their bonds, with no energies, 2 runs: 3 s each on 4 vCPUs (AMD EPYC).", "checks of the proposed structures with the learned potential PET-MAD and D3(BJ), 2 runs (112 atoms): 493 to 1,954 s each on 8 vCPUs (AMD EPYC).", "r²SCAN+rVV10 search for saddles and their ends in the DFT code, with the learned potential PET-MAD choosing the steps, 2 runs (112 atoms): 3,513 to 3,628 s each on 32 vCPUs (AMD EPYC, Intel Xeon).", "rev-vdW-DF2 single point of a molecule in the DFT code, with a search for lower electronic states, 2 runs (2 to 17 atoms): 17 to 36 s each on 8 vCPUs (AMD EPYC).", "optB88-vdW single point of a molecule in the DFT code, with a search for lower electronic states, 2 runs (2 to 17 atoms): 17 to 38 s each on 8 vCPUs (AMD EPYC).", "HSE06-D3(BJ) single point of a molecule in the DFT code, with a search for lower electronic states (17 atoms): 16 s on one H200.", "ωB97M-V single point of a molecule in the DFT code, with a search for lower electronic states (17 atoms): 24 s on one H200.", "rev-vdW-DF2 single point, with a search for lower electronic states, 3 runs (95 to 112 atoms): 63 to 182 s each on 16 vCPUs (Intel Xeon).", "optB88-vdW single point, with a search for lower electronic states, 3 runs (95 to 112 atoms): 38 to 53 s each on 16 vCPUs (AMD EPYC).", "HSE06-D3(BJ) single point, with a search for lower electronic states, 3 runs (95 to 112 atoms): 174 to 233 s each on 16 vCPUs (AMD EPYC).", "ωB97M-V single point, with a search for lower electronic states, 3 runs (95 to 112 atoms): 436 to 1,222 s each on 16 vCPUs (AMD EPYC).", "rev-vdW-DF2 single points on 3 structures in the DFT code, with a search for lower electronic states (112 atoms): 162 s on 16 vCPUs (AMD EPYC).", "optB88-vdW single points on 3 structures in the DFT code, with a search for lower electronic states (112 atoms): 157 s on 16 vCPUs (AMD EPYC).", "HSE06-D3(BJ) single points on 3 structures in the DFT code, with a search for lower electronic states (112 atoms): 573 s on 16 vCPUs (AMD EPYC).", "ωB97M-V single points on 3 structures in the DFT code, with a search for lower electronic states (112 atoms): 2,394 s on 16 vCPUs (AMD EPYC).", "HSE06-D3(BJ) single point of a molecule in the DFT code, with a search for lower electronic states (2 atoms): 14 s on 8 vCPUs (AMD EPYC).", "ωB97M-V single point of a molecule in the DFT code, with a search for lower electronic states (2 atoms): 35 s on 8 vCPUs (AMD EPYC).", "rev-vdW-DF2 single points on 4 structures in the DFT code, with a search for lower electronic states (112 atoms): 155 s on 16 vCPUs (AMD EPYC).", "optB88-vdW single points on 4 structures in the DFT code, with a search for lower electronic states (112 atoms): 211 s on 16 vCPUs (Intel Xeon).", "HSE06-D3(BJ) single points on 4 structures in the DFT code, with a search for lower electronic states (112 atoms): 893 s on 16 vCPUs (AMD EPYC).", "ωB97M-V single points on 4 structures in the DFT code, with a search for lower electronic states (112 atoms): 3,219 s on 16 vCPUs (AMD EPYC).", "r²SCAN+rVV10 force constants by finite differences in the DFT code, 9 runs (95 to 112 atoms): 179 to 2,197 s each on 16 vCPUs (AMD EPYC, Intel Xeon).", "r²SCAN+rVV10 force constants by finite differences in the DFT code (17 atoms): 810 s on 8 vCPUs (AMD EPYC)."]}